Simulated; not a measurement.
{"formula": "Ca2HgF6", "space_group": "Immm", "property": "refractive index and optical absorption", "method": {"name": "r²SCAN by independent particles, moved to HSE06's gap, without excitons, local fields, phonons or spin–orbit coupling", "program": "dft", "known_error": "In our tests on 54 crystals with direct gaps over 1.2 eV, it missed the refractive index measured below the gap by 3% on average, while Abbe numbers were about a quarter too high, and absorption near the edge was often only half the measured."}, "notes": ["If p, d or f levels of Hg form a band edge, spin–orbit coupling mixes them, which can brighten a weak or forbidden transition, though not one that parity forbids, and can shrink the spread between polarisations.", "The onsets rest on HSE06's gap, which is too narrow in such halides, and leave out excitons, which lower a real edge and so take back part of that error. In our tests on five, that gap lay from 1.5 eV under the measured edge of absorption to 0.3 above it.", "The remaining notes are on the crystal's structure and ground state.", "The gap of a halide in r²SCAN is typically 25 to 35% too narrow, by our tests.", "With spin–orbit coupling a gap in r²SCAN is usually too narrow, so it needn't be nearer the real one than the gap without."], "caution": "Some of these results are doubtful; see the notes after them.", "values": {"refractive_index_at_long_wavelengths": 1.56, "electronic_permittivity": 2.44, "refractive_index_at_589_nm": 1.58, "birefringence_at_long_wavelengths": 0.002, "birefringence_at_589_nm": 0.003, "abbe_number": 60, "onset_of_direct_absorption_at_1_per_μm_eV": 6.08, "onset_above_band_gap_eV": 0.99, "onset_of_direct_absorption_at_10_per_μm_eV": 6.37, "direct_absorption_at_589_nm_per_μm": 0, "efficiency_of_an_ideal_solar_cell_0.5_μm_thick_by_direct_absorption_percent": 0.0}, "structure": {"cell": {"a": 3.866, "b": 5.486, "c": 11.645}, "sites": [["Ca", "4i", 0, 0, 0.3325], ["Hg", "2a", 0, 0, 0], ["F", "4h", 0, 0.243, 0.5], ["F", "8l", 0, 0.2531, 0.1691]], "relaxed_in": "r²SCAN", "starting_structure": "a calculated one from the Alexandria database"}, "ground_state": {"method": "r²SCAN", "program": "dft", "energy_above_hull_meV_per_atom": 1, "magnetic_order": "none"}, "notes_on_the_results": {"notes": ["Every transition is moved up by 1.41 eV, which makes the least direct gap 5.10 eV, as in HSE06. That is also its band gap, to within 0.02 eV.", "The transition across r²SCAN's least direct gap, at Γ, is forbidden or nearly so: its Kane energy 2|p|²/m is under 0.01 eV. The first transition at that point whose mean Kane energy is 1 eV or more lies 1.09 eV higher.", "Direct absorption that is under 1 per μm, but can still matter in a thick piece, begins at the least direct gap of 5.10 eV.", "Some polarisation reaches 1 per μm at 5.96 eV, and at 6.10 eV all of them do, a spread of 0.14 eV. By axis, it is first reached at 6.10 eV along a, 5.96 eV along b and 6.08 eV along c.", "Up to 12 eV, the mean ε₂, smoothed by 0.1 eV, has peaks of 1.3 at 7.3 eV and 1.1 at 8.7 eV.", "Spin–orbit coupling, which is left out, narrows the least direct gap by 0.16 eV, and may move the onsets by as much."]}, "run_times": {"this_property": ["HSE06 single point with band energies (9 atoms, 48 k-points, bands at 4 k-points): 11 s on 16 vCPUs (Intel Xeon).", "r²SCAN single point with independent-particle optics (9 atoms, 135 k-points, 79 bands, k·p interpolation between the k-points): 44 s on 4 vCPUs (Intel Xeon).", "r²SCAN single point with independent-particle optics (9 atoms, 135 k-points, 1 k-point for the optics, 27 empty bands): 16 s on 4 vCPUs (Intel Xeon).", "Together these used 6.9 vCPU-minutes."]}}